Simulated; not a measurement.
{"material": "amorphous W₇₁Ni₂₂Pt₇", "family": "amorphous metals", "design": {"base": "W", "second": "Ni", "second_percent": 22, "third": "Pt", "third_percent": 7, "fourth": null, "fourth_percent": 0}, "nominal_atomic_percent": {"Ni": 22.0, "Pt": 7.0, "W": 71.0}, "method": "One cell of this glass, which learned potentials quenched from the melt and DFT then relaxed. One cell's values scatter about the glass's. So fast a quench leaves more disorder than a real glass has, and the composition may really crystallise or unmix. VASP then calculated the cells in r²SCAN at one k-point, without spin. A cell counts as relaxed if no force is over 0.15 eV/Å. For the moduli, our DFT code relaxed the atoms of this cell further, to a tolerance of 0.01 eV/Å, in r²SCAN at one k-point, at VASP's volume and with spin treated as in VASP. No atom moved by more than 0.03 Å. Our DFT code then relaxed the atoms again under each of six strains, at ±1%. A cell gives no moduli if an atom then moves by over 0.15 Å. One k-point is coarse for a metal, so a finer mesh could move the moduli either way. The moduli are Voigt's averages, an upper bound. Neighbours are counted within the mean of their solid-angle shells, and their means are over the atoms. The mean bond length averages each kind of bond's median. The formation energy is from the elements' crystals and molecules, whose runs had their own cutoff and k-meshes, with no correction.", "check_against_measurements": {"summary": "Against measurements on amorphous metals, this method's mean error, and its root-mean-square error in a change, were: density 3% high and 9% (31 cases); Young's modulus 9% low and 17% (58 cases, and 2 with no value). Over amorphous materials of all sorts, they were 1% high and 2% for 50 bond lengths, and 1% high and 13% for 53 coordination numbers. No formation energy or thermal conductivity was compared. Magnetisations were compared almost only for alloys rich in Fe, Co and Ni. The spins start parallel, so a dilute alloy can keep a moment here and really be no ferromagnet, as Co₄₅Y₅₅ did, with 0.12 T. Moduli for which DFT relaxed the atoms under strain, as here, weren't compared with measurements. In those that were, a learned potential proposed how the atoms shift, which relaxes them less fully, and so gives stiffer values. So this record's method is probably further below measured moduli, on average, than that comparison shows.", "properties": {"density": {"bar": "missed, with an error in a change of 9%, against a bar of 5.5% and 80% for predicting no change", "least_change_taken_as_resolved": "10%"}, "Young's modulus": {"bar": "unchecked", "least_change_taken_as_resolved": "22%"}}}, "atoms_in_the_cell": {"Ni": 22, "Pt": 7, "W": 71}, "density_g_per_cm3": 17.386, "youngs_modulus_gpa": 176.819, "mean_coordination": 12.36, "mean_bond_length_angstrom": 2.775, "formation_energy_ev_per_atom": 0.254, "bulk_modulus_gpa": 274.03, "shear_modulus_gpa": 63.492, "failures": [], "structure_from_the_learned_potential": {"cubic_cell_side_angstrom": 11.445, "positions_angstrom": {"Ni": [[3.548, 7.778, 3.323], [2.516, 10.883, 7.103], [0.703, 5.724, 2.892], [8.061, 8.333, 9.993], [7.272, 5.83, 9.136], [11.167, 7.324, 1.286], [7.799, 1.389, 0.824], [1.478, 2.457, 11.438], [7.99, 3.484, 2.105], [9.107, 10.658, 8.873], [7.916, 10.664, 11.063], [5.746, 1.866, 6.226], [0.789, 7.48, 10.563], [3.844, 2.169, 10.676], [6.463, 8.862, 0.344], [11.211, 1.869, 3.984], [8.579, 7.374, 7.76], [6.41, 9.404, 4.627], [6.311, 1.502, 2.677], [2.459, 4.598, 7.188], [2.147, 6.893, 8.043], [8.064, 7.63, 5.269]], "Pt": [[4.243, 2.842, 8.234], [7.619, 0.879, 7.631], [11.097, 7.824, 8.218], [5.859, 4.976, 2.569], [2.239, 7.192, 1.286], [8.021, 9.76, 6.745], [0.018, 3.794, 6.921]], "W": [[8.952, 1.418, 3.231], [5.793, 2.957, 0.837], [8.931, 9.747, 3.89], [3.456, 1.557, 1.643], [3.377, 6.747, 5.794], [10.599, 4.238, 4.144], [3.128, 6.632, 10.279], [2.44, 0.049, 11.156], [11.278, 0.417, 10.444], [9.814, 11.123, 1.28], [3.196, 5.397, 3.417], [10.132, 7.193, 3.598], [4.689, 5.751, 8.043], [3.843, 9.144, 11.184], [11.385, 10.575, 7.677], [1.541, 8.743, 6.494], [6.855, 3.179, 4.488], [3.696, 9.511, 5.081], [5.354, 10.765, 6.723], [7.133, 5.427, 6.436], [8.849, 1.41, 10.121], [10.429, 9.286, 10.34], [2.205, 0.926, 3.993], [3.9, 8.754, 8.103], [0.805, 6.201, 5.662], [0.39, 5.459, 8.909], [6.06, 7.976, 6.905], [0.748, 1.286, 6.193], [4.848, 6.836, 1.086], [4.231, 2.949, 3.659], [7.35, 6.294, 0.262], [7.359, 7.659, 2.686], [9.788, 0.218, 5.781], [5.618, 6.859, 4.503], [6.315, 10.134, 9.244], [1.724, 9.602, 9.356], [6.835, 3.401, 8.069], [5.28, 11.349, 0.456], [8.206, 5.336, 3.924], [10.275, 2.577, 1.05], [5.628, 7.509, 9.849], [7.303, 10.638, 2.169], [9.794, 5.204, 1.502], [10.435, 8.683, 5.783], [4.836, 0.079, 3.891], [5.346, 4.521, 10.305], [9.219, 4.446, 8.407], [0.722, 0.649, 1.795], [1.82, 3.674, 4.924], [2.79, 10.228, 2.268], [0.748, 9.527, 0.792], [1.712, 1.408, 8.788], [10.281, 1.642, 8.007], [4.661, 4.256, 5.845], [9.04, 8.507, 0.988], [5.158, 9.19, 2.44], [6.199, 1.559, 9.941], [1.238, 8.124, 3.777], [3.403, 1.507, 6.215], [2.519, 4.154, 9.708], [11.055, 3.271, 9.993], [1.369, 3.276, 2.404], [7.317, 0.369, 4.939], [8.083, 3.841, 10.832], [0.732, 5.086, 0.285], [0.064, 10.526, 3.941], [9.781, 5.882, 6.184], [9.739, 6.323, 10.428], [3.397, 4.346, 0.907], [4.065, 0.014, 9.059], [8.961, 2.973, 5.94]]}}, "structure_relaxed_by_dft": {"cubic_cell_side_angstrom": 11.448, "positions_angstrom": {"Ni": [[3.519, 7.751, 3.328], [2.529, 10.878, 7.092], [0.721, 5.814, 2.849], [8.105, 8.306, 9.993], [7.301, 5.812, 9.152], [11.137, 7.423, 1.286], [7.75, 1.388, 0.822], [1.483, 2.475, 11.404], [8.009, 3.484, 2.086], [9.115, 10.602, 8.881], [7.905, 10.632, 11.088], [5.75, 1.893, 6.263], [0.777, 7.458, 10.557], [3.844, 2.189, 10.692], [6.505, 8.819, 0.353], [11.163, 1.894, 3.964], [8.493, 7.4, 7.731], [6.413, 9.424, 4.58], [6.248, 1.504, 2.672], [2.444, 4.57, 7.21], [2.162, 6.867, 8.056], [8.05, 7.639, 5.241]], "Pt": [[4.233, 2.804, 8.256], [7.608, 0.879, 7.644], [11.0, 7.872, 8.269], [5.901, 4.942, 2.574], [2.223, 7.189, 1.286], [8.066, 9.767, 6.747], [0.05, 3.752, 6.925]], "W": [[8.936, 1.449, 3.21], [5.812, 2.994, 0.83], [8.91, 9.779, 3.872], [3.478, 1.568, 1.639], [3.38, 6.732, 5.789], [10.662, 4.311, 4.191], [3.12, 6.627, 10.314], [2.499, 0.075, 11.162], [11.324, 0.434, 10.481], [9.81, 11.133, 1.272], [3.201, 5.366, 3.392], [10.152, 7.213, 3.62], [4.685, 5.762, 8.041], [3.876, 9.136, 11.177], [11.397, 10.582, 7.679], [1.542, 8.739, 6.519], [6.88, 3.16, 4.505], [3.697, 9.462, 5.119], [5.359, 10.748, 6.683], [7.116, 5.438, 6.434], [8.844, 1.283, 10.142], [10.456, 9.276, 10.418], [2.189, 0.981, 3.977], [3.901, 8.73, 8.165], [0.837, 6.191, 5.701], [0.321, 5.482, 8.846], [6.056, 8.02, 6.893], [0.731, 1.259, 6.165], [4.874, 6.807, 1.126], [4.242, 2.94, 3.68], [7.381, 6.247, 0.255], [7.308, 7.617, 2.684], [9.782, 0.2, 5.767], [5.593, 6.901, 4.513], [6.291, 10.105, 9.275], [1.739, 9.646, 9.366], [6.839, 3.413, 8.08], [5.283, 11.332, 0.411], [8.225, 5.32, 3.926], [10.236, 2.554, 0.995], [5.658, 7.484, 9.896], [7.26, 10.65, 2.179], [9.859, 5.205, 1.606], [10.452, 8.694, 5.777], [4.804, 0.039, 3.872], [5.36, 4.536, 10.275], [9.235, 4.469, 8.357], [0.771, 0.682, 1.769], [1.814, 3.638, 4.923], [2.8, 10.256, 2.326], [0.833, 9.558, 0.762], [1.706, 1.385, 8.776], [10.269, 1.617, 7.996], [4.629, 4.269, 5.856], [8.993, 8.524, 1.014], [5.137, 9.148, 2.418], [6.18, 1.654, 9.961], [1.236, 8.178, 3.826], [3.412, 1.498, 6.21], [2.525, 4.166, 9.707], [11.058, 3.259, 9.944], [1.294, 3.335, 2.383], [7.286, 0.393, 4.92], [8.129, 3.793, 10.821], [0.691, 5.08, 0.297], [0.024, 10.563, 3.88], [9.794, 5.923, 6.184], [9.755, 6.27, 10.438], [3.381, 4.319, 0.912], [4.102, 0.026, 9.027], [9.006, 3.001, 5.914]]}}, "run_times": ["tight r²SCAN relaxation in our DFT code, 5 runs (100 atoms): 43 to 119 s each on 16 vCPUs (AMD EPYC, Intel Xeon).", "r²SCAN relaxations in our DFT code at a strain of each sign, 25 runs (100 atoms): 80 to 263 s each on 16 vCPUs (AMD EPYC, Intel Xeon)."]}